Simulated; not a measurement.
{"property": "capture of carriers at a defect's level", "host": "Hf₀.₅Zr₀.₅O₂ in hafnia's polar orthorhombic form, with Hf and Zr in alternate (001) planes", "formula": "HfZrO4", "space_group": "Pc", "defect": "C on a site of O next to Ta on a site of Hf", "symbol": "C_O–Ta_Hf", "level": "(0/-1)", "lies_on": "site 4 of O's 4 kinds (2 Hf and 2 Zr at a mean 2.19 Å in the crystal)", "series": ["Capture at the levels of C_O–Ta_Hf in Hf₀.₅Zr₀.₅O₂ in hafnia's polar orthorhombic form, with Hf and Zr in alternate (001) planes", "Capture at the (0/-1) level of C_O in Hf₀.₅Zr₀.₅O₂ in hafnia's polar orthorhombic form, with Hf and Zr in alternate (001) planes, alone and with a neighbouring defect", "Capture at the (0/-1) level of Ta_Hf in Hf₀.₅Zr₀.₅O₂ in hafnia's polar orthorhombic form, with Hf and Zr in alternate (001) planes, alone and with a neighbouring defect"], "method": "Every value is calculated by DFT, and not measured, in our plane-wave PAW DFT code. Each is under its method's name: the screened hybrid HSE06; DD-r²SCAN, which is r²SCAN with a share of 1/ε∞ = 0.205 of unscreened exact exchange; the middle-range hybrid HISS; or plain r²SCAN, whose gap is too narrow. The cell has 144 sites, on r²SCAN's lattice, with one mean-value k-point and smooth cutoffs centred on 510 eV (HSE06 and HISS) and 540 eV (DD-r²SCAN and r²SCAN). Each charge's start came from a search of many sites, shapes and spins in r²SCAN and HSE06, on an earlier build. HSE06 relaxed those starts. To find two states that a downhill path joins, one charge's structure is then given the other charge and relaxed. Each method relaxed both states at those spins, and followed each along the line through the minima, with closed shells kept unpolarised. Lower electronic states were searched for at both minima's structures, and not at the other points. The points take a looser SCF tolerance than the default, which moved a test's energy by under 0.2 meV. Where the carrier leaves its orbital on the defect, the difference of the two curves is extended as a straight line. Levels have Kumagai and Oba's correction (Phys. Rev. B 89, 195205), and count from that method's own band edges. The ions beyond the cell are added, as a second vibration that a point charge displaces, to the relaxation energies, Huang–Rhys factors, light, barriers and cross-sections. Cross-sections follow Alkauskas, Yan and Van de Walle (Phys. Rev. B 90, 075202), on each method's anharmonic curves. All take HSE06's electron–phonon coupling with the bands within 26 meV of the edge, uncorrected for the cell's charge, and a point charge's Sommerfeld factor at HSE06's harmonic mean mass. That analysis is by our own code. There is no spin–orbit coupling, dispersion term, vibrational entropy or narrowing of the gap by vibrations.", "lab_check": {"result": "This kind missed most of the marks that were set before it was compared with measurements. Only its levels passed. The figures are HSE06's, mostly for Si, Ge and GaN, and no gate oxide or silicon nitride was checked.", "levels": "Passed in HSE06 and DD-r²SCAN, and missed in the other two. 55 of 57 were found, and missed by 0.13 eV on average (10% of the gap), and by up to 0.67. DD-r²SCAN's missed by 0.13, HISS's by 0.18 and r²SCAN's by 0.28. Differences within a host missed by 0.14 eV, which is 90% of their mean size, though those over 0.2 eV had the right sign in 93% of pairs. The only three in oxides (Ga₂O₃ and ZnO) were all about 0.4 eV too shallow (34 to 71% of their depth). HSE06's gaps of GaN and AlN are 8% too narrow, and the other hybrids' 5 to 16% too wide. Oxides' gaps may be further off.", "relaxation_energies": "Missed. 20 were too large by 0.17 eV on average (53% of the measured mean), as an offset and not a factor, and the other hybrids' were larger still. In GaN about 0.07 eV of that comes from how the measured ones are defined. Changes within a host were good to 28%, and those over 0.1 eV had the right sign in 96% of pairs. Ten phonon energies were 37% too low, largely as they leave out the ions beyond the cell.", "light": "Missed. All 16 energies were too low, by 0.45 eV on average (17%; DD-r²SCAN's missed by 12% and HISS's by 11%) and by up to 1.3 in ZnO, though changes over 0.2 eV within a host all had the right sign. Ten widths in GaN were within 11% on average, but their order was unreliable.", "cross_sections": "Missed badly. 30 of 44 got a value. The 16 that release under three times their relaxation energy were off by a median factor of 10, and by up to 10⁵. The other 14 were off by a median factor of about 6,000, and by up to 10¹⁰ or more, nearly all too low, as were all 7 at attractive centres.", "barriers": "Missed. The cross-sections' own had a value for only 11, which missed by 0.02 eV on average, or as much as their size. Of the 16 classical barriers on the curves, 8 were under 0.1 eV, and the rest were 0.12 to 2.3 eV. So a high barrier or a small cross-section here doesn't show that the real capture is slow."}, "known_error": "A random sample, of 69 levels of 25 defects, was repeated in HSE06 in a cell about twice as large, at one k-point. In gaps over 2 eV the levels moved by 0.3% of the gap on average, the relaxation energies by 1.5% of their mean and the barriers by 5% of theirs. In narrower gaps those were 1.3%, 7% and 27%, the last mostly in a few cases. Cross-sections typically moved under twofold, but at worst by over 10⁵ (in Ge). By the later, fuller set of those repeats, about one in nine distances between the minima, and one in seven Huang–Rhys factors, moved by 10% or more. Searching 26 crossings in all coordinates changed their barriers by about 20% of their mean, and lowered 5 by over 0.1 eV. In a small cell, VASP's HSE06 repeated 172 sums of the two relaxation energies to 0.3% of their mean in the wider gaps, and to 0.5% in the narrower. In one more it ended in another electronic state, and was 55% higher. A barrier that rests on an extended curve is rough. Searching 61 defects again, with three times the random moves, found a lower state at 7 of their 183 stable charges (4%).", "definitions": "Q is the mass-weighted distance along the straight line from the higher charge's minimum (x = 0) to the lower's (x = 1). A charge's relaxation energy is its energy at the other's structure above its own minimum. Its phonon energy is from the cell's curvature along Q about that minimum, and its Huang–Rhys factor counts the phonons in its relaxation. A barrier on the curves is the least classical energy at which the two states meet, with the carrier at its band's edge. Tunnelling or a crossing off the line can make a real activation energy far lower, and a repulsive centre's field adds to it. Marcus's is (released − λ)²/4λ, for the mean relaxation energy λ, where the two are within twofold. A capture is inverted if it releases more than the final charge's relaxation energy. Light's energies are vertical ones, between the level and that band's edge. They're given where they lie in the gap and both charges keep the carrier on the defect, and don't show that it glows. A width is at half height, for a Gaussian. It takes one vibration along the line for all those in the cell, and so is narrower than they would give wherever soft and stiff ones both take part. A cross-section is for direct capture by many phonons alone, into one final structure, and is the coefficient over √(3kT/m), with the density-of-states mass. It leaves out capture through excited or hydrogen-like states, other vibrations, Auger capture and light, so a real one can be far larger. The carrier is taken to be in its band, though many oxides trap holes by themselves. A host's atom between the sites, with an empty site beside it, has sometimes just swung aside by about 1 Å, with its bonds whole. A small v is a vacancy.", "notes_with_values_in_HSE06_unless_they_name_another_method": ["In this host HSE06 traps a hole with no defect, about 0.35 eV from its band's edge. So a defect binds one only by as much as its level is deeper than that.", "Some of these results are doubtful; see the notes after them."], "band_gap_eV": {"HSE06": 5.62, "DD-r²SCAN": 6.33, "HISS": 6.49, "r²SCAN": 4.47}, "level_above_valence_band_eV": {"HSE06": 2.63, "DD-r²SCAN": 3.07, "HISS": 3.3, "r²SCAN": 1.94}, "distance_between_the_minima_u½Å": {"HSE06": 2.8, "DD-r²SCAN": 2.82, "HISS": 2.84, "r²SCAN": 2.72}, "longest_move_of_an_atom_Å": {"HSE06": 0.14, "DD-r²SCAN": 0.14, "HISS": 0.14, "r²SCAN": 0.13}, "part_of_each_relaxation_energy_from_ions_beyond_the_cell_eV": 0.29, "states": [{"charge": 0, "net_spin_μB": 1, "structure_in_HSE06": "One C lies on a 4-fold site of O, with 1 Ta at 2.02 Å, 2 Zr at 2.24 to 2.27 Å, 1 Hf at 2.32 Å and 7 O at 2.47 to 2.83 Å. One Ta lies on a 7-fold site of Hf, with 6 O at 1.95 to 2.23 Å and 1 C at 2.02 Å. Those two atoms are 2.02 Å apart.", "relaxation_energy_eV": {"HSE06": 1.08, "DD-r²SCAN": 1.12, "HISS": 1.18, "r²SCAN": 0.99}, "phonon_energy_meV": {"HSE06": 29, "DD-r²SCAN": 29, "HISS": 30, "r²SCAN": 28}, "Huang_Rhys_factor": {"HSE06": 31.0, "DD-r²SCAN": 32.0, "HISS": 33.0, "r²SCAN": 28.0}}, {"charge": -1, "net_spin_μB": 0, "structure_in_HSE06": "One C lies on a 4-fold site of O, with 1 Ta at 1.94 Å, 2 Zr at 2.15 to 2.22 Å, 1 Hf at 2.21 Å and 5 O at 2.60 to 2.76 Å. One Ta lies on a 7-fold site of Hf, with 1 C at 1.94 Å and 6 O at 1.99 to 2.30 Å. Those two atoms are 1.94 Å apart.", "relaxation_energy_eV": {"HSE06": 1.09, "DD-r²SCAN": 1.12, "HISS": 1.18, "r²SCAN": 1.01}, "phonon_energy_meV": {"HSE06": 30, "DD-r²SCAN": 30, "HISS": 31, "r²SCAN": 29}, "Huang_Rhys_factor": {"HSE06": 30.0, "DD-r²SCAN": 31.0, "HISS": 32.0, "r²SCAN": 28.0}}], "electron_capture": {"reaction": "C_O–Ta_Hf(0) + e⁻ → C_O–Ta_Hf(-1)", "centre": "neutral", "energy_released_eV": {"HSE06": 2.99, "DD-r²SCAN": 3.26, "HISS": 3.19, "r²SCAN": 2.53}, "Marcus's_barrier_eV": {"HSE06": 0.84, "DD-r²SCAN": 1.02, "HISS": 0.86, "r²SCAN": 0.58}, "emitted_light_eV": {"HSE06": 1.9, "DD-r²SCAN": 2.14, "HISS": 2.01, "r²SCAN": 1.52}, "its_width_at_0_K_eV": {"HSE06": 0.51, "DD-r²SCAN": 0.51, "HISS": 0.52, "r²SCAN": 0.49}, "absorbed_light_that_frees_the_carrier_eV": {"HSE06": 4.07, "DD-r²SCAN": 4.38, "HISS": 4.37, "r²SCAN": 3.52}, "direct_multiphonon_cross_section_at_300_K_cm²": {"HSE06": 1.8e-23, "DD-r²SCAN": "under 1e-24", "HISS": 5.9e-24, "r²SCAN": 5.9e-21}, "in_HSE06": {"coupling_eV_per_u½Å": 0.014, "coupling_taken_at": "C_O–Ta_Hf(-1)", "Sommerfeld_factor_at_300_K": 1.0, "coefficient_at_300_K_cm³_per_s": 1.6e-16, "cross_section_cm²": {"150 K": "under 1e-24", "450 K": 3.6e-22}, "its_activation_energy_near_300_K_eV": 0.17}}, "hole_capture": {"reaction": "C_O–Ta_Hf(-1) + h⁺ → C_O–Ta_Hf(0)", "centre": "attractive", "energy_released_eV": {"HSE06": 2.63, "DD-r²SCAN": 3.07, "HISS": 3.3, "r²SCAN": 1.94}, "barrier_rests_on_an_extended_curve_in": "HSE06, DD-r²SCAN, HISS and r²SCAN", "Marcus's_barrier_eV": {"HSE06": 0.55, "DD-r²SCAN": 0.85, "HISS": 0.96, "r²SCAN": 0.22}, "emitted_light_eV": {"HSE06": 1.55, "DD-r²SCAN": 1.95, "HISS": 2.13, "r²SCAN": 0.94}, "its_width_at_0_K_eV": {"HSE06": 0.5, "DD-r²SCAN": 0.51, "HISS": 0.53, "r²SCAN": 0.49}, "absorbed_light_that_frees_the_carrier_eV": {"HSE06": 3.72, "DD-r²SCAN": 4.19, "HISS": 4.48, "r²SCAN": 2.95}, "doubts_on_the_cross_section": "An attractive centre often captures much faster through its hydrogen-like states.", "direct_multiphonon_cross_section_at_300_K_cm²": {"HSE06": 1.2e-20, "DD-r²SCAN": 2.1e-23, "HISS": 2.4e-24, "r²SCAN": 2.7e-17}, "its_range_among_the_hybrids_in_decades": 3.7, "in_HSE06": {"coupling_eV_per_u½Å": 0.0063, "coupling_taken_at": "C_O–Ta_Hf(0)", "Sommerfeld_factor_at_300_K": 9.0, "coefficient_at_300_K_cm³_per_s": 9e-14, "cross_section_cm²": {"150 K": 2.1e-21, "450 K": 8.5e-20}, "its_activation_energy_near_300_K_eV": 0.11}}, "agreement_between_methods": {"the_level_lies": {"in the gap's lower half": "HSE06, DD-r²SCAN and r²SCAN", "in the gap's upper half": "HISS"}, "the_lower_barrier_on_the_curves_is": {"the hole's": "HSE06, DD-r²SCAN and r²SCAN", "the electron's": "HISS"}, "the_electron's_capture_is": {"inverted": "HSE06, DD-r²SCAN, HISS and r²SCAN"}, "the_hole's_capture_is": {"inverted": "HSE06, DD-r²SCAN, HISS and r²SCAN"}, "range_of_λ_among_the_hybrids_as_percent_of_its_mean": 8}, "atoms_in_HSE06": {"orbital_that_takes_the_carrier": "By Löwdin's projections at x = 0.5 and one k-point, which can make like atoms differ, it has 48% on C1 (mostly p), 9% on Zr1 (mostly d), 7% on Ta1 (mostly d), 6% on Hf1 (mostly d) and 5% on O5 (mostly p), and 2% on the half of the atoms that is furthest from the defect.", "bonds_and_near_distances_that_change_most_Å_from_0_to_-1": ["O4–Ta1 2.144 → 2.296", "Hf1–C1 2.318 → 2.211", "Zr1–C1 2.244 → 2.146", "C1–Ta1 2.025 → 1.940", "O5–Ta1 2.183 → 2.260", "O5–Zr3 2.282 → 2.206"], "columns": "atom | place at x = 0, in Å from the defect's middle | move to x = 1, in Å | moments at x = 0 and 1, in μB | Bader charges likewise", "nearest_atoms": ["C1 | -0.68 -0.41 0.63 | -0.02 -0.08 0.01 | 0.52 0.00 | -1.46 -1.78", "Ta1 | 0.68 0.41 -0.63 | -0.07 -0.07 0.10 | 0.03 0.00 | 2.91 2.82", "O1 | -0.18 2.03 -1.29 | -0.02 -0.02 0.02 | 0.00 0.00 | -1.34 -1.36", "O2 | 1.67 -0.90 -1.85 | -0.02 -0.02 0.03 | 0.00 0.00 | -1.36 -1.37", "O3 | 1.19 1.44 1.11 | 0.04 0.04 0.00 | 0.04 0.00 | -1.33 -1.35", "O4 | 2.44 1.43 -1.30 | 0.00 0.02 -0.06 | 0.00 0.00 | -1.36 -1.36", "O5 | -0.88 -0.54 -1.83 | -0.02 -0.03 -0.12 | 0.07 0.00 | -1.35 -1.37", "O6 | 1.97 -0.88 0.63 | 0.01 0.02 0.01 | 0.01 0.00 | -1.37 -1.36", "Zr1 | 0.34 -1.94 1.92 | -0.03 0.04 0.00 | 0.09 0.00 | 2.63 2.59", "Zr2 | -2.33 0.43 1.93 | 0.06 -0.04 -0.01 | 0.04 0.00 | 2.65 2.63", "Hf1 | -1.95 -1.94 -0.56 | 0.04 0.07 -0.03 | 0.09 0.00 | 2.72 2.69", "O7 | -0.91 -0.56 3.21 | -0.01 -0.01 0.06 | 0.04 0.00 | -1.38 -1.38", "O8 | -1.43 -2.96 1.20 | 0.01 -0.03 -0.02 | 0.00 0.00 | -1.36 -1.36", "Zr3 | 0.34 -1.96 -3.14 | 0.00 0.02 -0.02 | 0.00 0.00 | 2.74 2.74"]}, "curves_in_HSE06": {"columns": "x | Q in u½Å | the cell's energy in eV above its own minimum, of C_O–Ta_Hf(0) | of C_O–Ta_Hf(-1). Brackets mark a point that the curve leaves out, as one charge's electrons are changing their state there or before it, and a dash one that wasn't obtained.", "points": ["-1.81 | -5.06 | 2.602 | 5.729", "-1.33 | -3.72 | 1.401 | 4.063", "-0.87 | -2.44 | 0.600 | 2.688", "0.00 | 0.00 | 0.000 | 0.804", "0.25 | 0.70 | 0.049 | 0.458", "0.50 | 1.40 | 0.198 | 0.206", "0.75 | 2.10 | 0.445 | 0.052", "1.00 | 2.80 | 0.792 | 0.000", "1.41 | 3.95 | 1.573 | 0.145", "1.83 | 5.13 | (2.600) | 0.607", "2.26 | 6.31 | – | 1.407", "2.69 | 7.54 | – | 2.607"]}, "host_crystal": {"primitive_cell_Å": ["0.0000 5.0511 0.0000", "-0.0077 0.0000 5.0781", "5.2654 0.0000 -0.0080"], "supercell_matrix": [[-2, 1, -1], [1, -2, -1], [-1, -2, 1]], "nearest_image_Å": 12.5, "means_over_directions_in_r²SCAN": {"optical_permittivity": 4.88, "static_permittivity": 23.6, "mean_longitudinal_optical_phonon_meV": 83}, "masses_of_one_band_and_valley_in_HSE06": {"electron": {"density_of_states": 1.8, "harmonic_mean": 1.8}, "hole": {"density_of_states": 2.5, "harmonic_mean": 1.7}}}, "notes_on_the_results": {"notes_with_values_in_HSE06_unless_they_name_another_method": ["This C_O–Ta_Hf(0) lies 0.05 eV above the lowest that was found at that charge, which lies on site 2 of O's 4 kinds (2 Hf and 1 Zr at a mean 2.11 Å in the crystal). The level between the two charges' lowest states, which needs a change of site, is at 2.67 eV from the valence band's edge.", "C_O–Ta_Hf(0) is never the lowest charge (a negative U), by at least 0.19 eV: +3 and -1 are equal at 2.86 eV from the valence band's edge, though their lowest states and its own aren't all on one kind of site.", "When the lowest C_O–Ta_Hf(0) was given an electron, it relaxed to a state 0.35 eV above the lowest C_O–Ta_Hf(-1), which lies on site 4 of O's 4 kinds (2 Hf and 2 Zr at a mean 2.19 Å in the crystal)."]}, "run_times": ["HSE06 relaxation and search for lower electronic states in our DFT code, 4 runs (144 atoms): 32 to 44 s each on one H100.", "HSE06 in our DFT code: both charges' relaxations, the points of both curves, and the searches for lower electronic states (144 atoms): 252 s on one H100.", "HSE06 relaxation of the perfect supercell, and band edges in the primitive cell, in our DFT code (144 atoms): 24 s on one H200.", "HSE06 electron–phonon couplings with the band edges in our DFT code (144 atoms): 141 s on one H100.", "DD-r²SCAN in our DFT code: both charges' relaxations, the points of both curves, and the searches for lower electronic states (144 atoms): 274 s on one H100.", "DD-r²SCAN relaxation of the perfect supercell, and band edges in the primitive cell, in our DFT code (144 atoms): 24 s on one H200.", "HISS in our DFT code: both charges' relaxations, the points of both curves, and the searches for lower electronic states (144 atoms): 306 s on one H100.", "HISS relaxation of the perfect supercell, and band edges in the primitive cell, in our DFT code (144 atoms): 34 s on one H200.", "r²SCAN in our DFT code: both charges' relaxations, the points of both curves, and the searches for lower electronic states (144 atoms): 1,358 s on 32 vCPUs (AMD EPYC 9755).", "r²SCAN relaxation of the perfect supercell, and band edges in the primitive cell, in our DFT code (144 atoms): 17 s on 32 vCPUs (AMD EPYC)."]}